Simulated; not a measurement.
{"step": "CH2CH2I* + O* → CH2ICH* + OH*", "face": "W(110)", "about": "Part of a network of reactions for the thermal atomic layer deposition of W on itself. The slab was cut from the crystal at rev-vdW-DF2's lattice (a = 3.172 Å), and is 6.7 Å thick, with its lowest 50% of atoms held. In rev-vdW-DF2's tests of this slab with Cl, CO and an adatom, a finer k-mesh than the energies' moved an energy of adsorption by up to 0.04 eV (2.1%), a wider cell (where the site was the same) by 0.010 eV (0.5%), and more held layers by 0.02 eV (0.8%), where the percentages are of those energies' mean size.", "method": "Plane-wave PAW DFT in our DFT code. rev-vdW-DF2 made the structures and vibrations, from starts that learned potentials proposed, and r²SCAN+rVV10, optB88-vdW and RPBE are single points on those structures. optB88-vdW is close kin to rev-vdW-DF2, so their agreement shows little, and RPBE has no dispersion, so it binds large fragments too weakly. A star marks what is adsorbed. Each fragment is alone in its cell on a clean face, where a film that grows is crowded and rough. Energies are electronic, with no zero-point energy unless they say so. The slab is W64, with its lowest 32 atoms held, in a cell of 1.14 nm² by 25 Å, with a dipole correction. Its k-mesh is 3×3 for structures and 3×3 for energies, which are extrapolated from a Gaussian smearing of 0.2 eV. Each energy had a search for lower electronic states. rev-vdW-DF2's also tested for a magnet, and the other methods have spin only where it found one. Wavenumbers are with the slab held still, so by the reduced mass the stretch of a bond to one of its atoms is too low, by up to about half where that atom is much the lighter. Reactants and products are each at their lowest found, and apart, from runs that aren't among those timed here. Atoms count as bonded within 1.22 times the sum of their covalent radii plus 0.1 Å, and hollows of different stacking aren't told apart.", "search": "The learned potential PET-MAD began 36 scans and 80 guesses with the bonds half made, and refined the lowest, which it also tried at 24 other places. Another learned potential climbed from 32 copies of the lowest tops. DFT tried 5 of the lowest paths, and a lower one may exist. Moves between sites and conformers are taken to be faster than the step. One calculator jumped between all these structures, which is the likely cause of any warning on its trajectory's energy.", "known_errors": ["Against 15 barriers of small molecules on Ru, Rh, Ir and NiAl, derived from measurements (three are those of functionals that match molecular beams, one of them RPBE), the mean absolute error was 0.41 eV (46% of the mean size) in rev-vdW-DF2, 0.50 (55%) in r²SCAN+rVV10, 0.35 (39%) in optB88-vdW and 0.16 (18%) in RPBE. On average rev-vdW-DF2 put the 7 from the gas 0.56 eV (77%) too low, the 5 splittings on the surface 0.29 eV (31%) too low and the 3 recombinations 0.28 eV (22%) too high. In rev-vdW-DF2, 29 differences between them of over 0.2 eV (0.87 on average) were 58% off, and 86% had the right sign. So rev-vdW-DF2 missed our pass mark (0.2 eV and 25%, with differences under 50% off and 85% right in sign). RPBE met it. Trends between faces are barely tested. No measured case had a halogen, a precursor or a large ligand, or was on Mo or a silicide.", "A random 162 steps were searched again on PET-MAD alone, about three times as hard and from another seed. In rev-vdW-DF2 its top was over 0.1 eV lower (about 14% of a typical barrier) in 24, and that much higher in 11. Only 10 of the lower ones were converged saddles that lead to the products, and those were at most 0.5 eV lower.", "As a test of the program alone, VASP made r²SCAN+rVV10 single points on the same structures for 1099 steps of smaller fragments without spin. Its barriers differed from our DFT code's by a mean 0.004 eV (0.6% of their mean size), and by at most 0.03."], "outcome": "On the lowest proposed path DFT couldn't converge this step's saddle, so the barrier is only an estimate, which may be too high or too low. The top is no stationary point: DFT relaxed it with its reacting coordinates held where PET-MAD's path was highest, and with springs on any other bond within the adsorbate that was about to part. ", "reaction_energy_eV": {"rev-vdW-DF2": 1.03, "r²SCAN+rVV10": 1.15, "optB88-vdW": 1.02, "RPBE": 1.03, "range": "0.13 eV, 12% of their mean size (0.13 eV without RPBE)", "signs": "agree"}, "in_rev-vdW-DF2": {"apart": {"CH2CH2I*": "C to 2 W; H to 1 W; I to 2 W", "O*": "O to 3 W", "CH2ICH*": "C to 3 W; H to 1 W; I to 1 W", "OH*": "O to 3 W"}, "at_the_top": {"bonds_to_the_slab_Å": {"C1–W(s)": [2.19, 2.22, 2.24], "H2–W(s)": [2.15], "C4–W(s)": [2.22, 2.37], "H6–W(s)": [2.13], "I7–W(s)": [2.78, 2.81, 2.82], "O8–W(s)": [2.09, 2.2, 2.47]}, "own_bonds_Å": {"C1–H3": 1.11, "C1–C4": 1.54, "C4–H5": 1.1, "C4–H6": 1.14, "C4–I7": 2.58, "H2–O8": 1.09}, "bader_charge_e": -2.19, "bader_charges_e": {"C1": -0.81, "H2": 0.35, "H3": 0.05, "C4": -0.42, "H5": 0.04, "H6": 0.01, "I7": -0.3, "O8": -1.13}, "work_function_eV": {"clean": 5.02, "with_it": 4.44}, "d_band_centre_of_the_bonded_atoms_when_clean_eV": 0.0, "largest_move_of_a_slab_atom_Å": 0.15, "wavenumbers_cm-1": "482i 63 116 128 226 242 294 324 377 421 456 474 499 654 774 830 947 1093 1161 1305 1721 2506 2846 2963", "structure_Å": "C1 0.00 0.00 1.47; H2 1.03 3.03 1.48; H3 0.64 -0.37 2.30; C4 -1.45 0.32 1.87; H5 -1.74 -0.18 2.80; H6 -1.49 1.44 2.05; I7 -3.98 0.65 2.27; O8 2.05 2.62 1.47; W(s) -1.44 -0.99 0.08; W(s) 1.29 -1.01 0.02; W(s) 0.33 1.63 0.00; W(s) -2.41 1.63 0.14; W(s) -4.23 -1.03 0.02; W(s) -5.24 1.66 0.00; W(s) 2.19 4.24 0.00; W(s) 3.14 1.58 0.02"}}, "notes": ["Another path has a saddle in rev-vdW-DF2, at +0.85 eV from this top.", "In rev-vdW-DF2, r²SCAN+rVV10, optB88-vdW, RPBE the top lies below the reactants or the products, so the barrier is only the rise to the higher of those."], "run_times": ["a search for a fragment's poses with the learned potential PET-MAD (71 atoms): 346 s on 16 vCPUs (AMD EPYC).", "a search for a step's saddles with the learned potential PET-MAD (72 atoms): 3,676 s on 16 vCPUs (Intel Xeon).", "rev-vdW-DF2 search for a saddle and its ends in our DFT code, with the learned potential PET-MAD choosing the steps, 2 runs (72 atoms): 665 to 3,138 s each on 16 vCPUs (AMD EPYC).", "rev-vdW-DF2 relaxation of a slab in our DFT code (64 atoms): 78 s on 16 vCPUs (Intel Xeon).", "rev-vdW-DF2 single point on a slab in our DFT code, with a search for lower electronic states, 3 runs (64 to 72 atoms): 122 to 475 s each on 16 vCPUs (AMD EPYC, Intel Xeon).", "r²SCAN+rVV10 single point on a slab in our DFT code, with a search for lower electronic states, 2 runs (64 to 72 atoms): 151 to 610 s each on 16 vCPUs (AMD EPYC, Intel Xeon).", "optB88-vdW single point on a slab in our DFT code, with a search for lower electronic states, 2 runs (64 to 72 atoms): 45 to 235 s each on 16 vCPUs (AMD EPYC, Intel Xeon).", "RPBE single point on a slab in our DFT code, with a search for lower electronic states, 2 runs (64 to 72 atoms): 29 to 75 s each on 16 vCPUs (AMD EPYC, Intel Xeon).", "searches for saddles and their ends with a learned potential, and not DFT (72 atoms): 21 s on one shared H100.", "rev-vdW-DF2 force constants of an adsorbate by finite differences in our DFT code, 2 runs (72 atoms): 762 to 1,114 s each on 16 vCPUs (AMD EPYC, Intel Xeon)."]}